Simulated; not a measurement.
{"formula": "C10H14S2", "space_group": "C2/c", "property": "electric field gradients and quadrupole couplings", "method": {"name": "r²SCAN+rVV10", "program": "dft", "known_error": "In our tests on 74 crystals, 83 quadrupole couplings of various elements lay typically 10% from the measured ones, and within 25% four times in five, though small ones can be far off."}, "notes": ["The gradients are for atoms at rest. Vzz is the tensor's principal value of largest size. A coupling is the size of eQVzz/h, for the isotope's tabulated quadrupole moment Q (Stone, IAEA, INDC(NDS)-0833, 2021). A site's number counts its element's sites in the structure's order.", "Our tests had no ²H. Where water or a CH₃, NH₃ or NH₄ group turns, a measured coupling is an average, and can be far smaller.", "The remaining notes are on the crystal's structure and ground state.", "In a crystal of molecules, the gap in r²SCAN+rVV10 was typically 35 to 45% narrower than by G₀W₀ in our tests."], "values": {"sites": {"C1": {"Vzz_1e21_V_per_m2": 2.88, "asymmetry": 0.19}, "C2": {"Vzz_1e21_V_per_m2": 2.5, "asymmetry": 0.47}, "C3": {"Vzz_1e21_V_per_m2": 2.92, "asymmetry": 0.12}, "C4": {"Vzz_1e21_V_per_m2": 2.44, "asymmetry": 0.39}, "C5": {"Vzz_1e21_V_per_m2": 2.52, "asymmetry": 0.03}, "H1": {"Vzz_1e21_V_per_m2": 2.7, "asymmetry": 0.03, "isotope": "2H", "quadrupole_coupling_size_MHz": 0.187, "highest_NQR_line_MHz": 0.141}, "H2": {"Vzz_1e21_V_per_m2": 2.9, "asymmetry": 0.07, "isotope": "2H", "quadrupole_coupling_size_MHz": 0.2, "highest_NQR_line_MHz": 0.153}, "H3": {"Vzz_1e21_V_per_m2": 2.69, "asymmetry": 0.03, "isotope": "2H", "quadrupole_coupling_size_MHz": 0.186, "highest_NQR_line_MHz": 0.141}, "H4": {"Vzz_1e21_V_per_m2": 2.82, "asymmetry": 0.08, "isotope": "2H", "quadrupole_coupling_size_MHz": 0.195, "highest_NQR_line_MHz": 0.15}, "H5": {"Vzz_1e21_V_per_m2": 2.79, "asymmetry": 0.03, "isotope": "2H", "quadrupole_coupling_size_MHz": 0.193, "highest_NQR_line_MHz": 0.146}, "H6": {"Vzz_1e21_V_per_m2": 2.81, "asymmetry": 0.04, "isotope": "2H", "quadrupole_coupling_size_MHz": 0.194, "highest_NQR_line_MHz": 0.148}, "H7": {"Vzz_1e21_V_per_m2": 2.72, "asymmetry": 0.03, "isotope": "2H", "quadrupole_coupling_size_MHz": 0.188, "highest_NQR_line_MHz": 0.143}, "S": {"Vzz_1e21_V_per_m2": -26.6, "asymmetry": 0.6, "Vzz_axis": "at 90° to its shortest bond (to C)", "isotope": "33S", "quadrupole_coupling_size_MHz": 44.6, "highest_NQR_line_MHz": 23.6}}}, "structure": {"cell": {"a": 14.656, "b": 7.828, "c": 9.251, "beta": 110.45}, "sites": [["C", "8f", 0.0343, 0.065, 0.2137], ["C", "8f", 0.0353, 0.3753, 0.2146], ["C", "8f", 0.069, 0.2194, 0.1795], ["C", "8f", 0.0769, 0.4629, 0.6771], ["C", "8f", 0.2475, 0.4644, 0.422], ["H", "8f", 0.0207, 0.3662, 0.6287], ["H", "8f", 0.0612, 0.0542, 0.6842], ["H", "8f", 0.1121, 0.4888, 0.5929], ["H", "8f", 0.1232, 0.2207, 0.1242], ["H", "8f", 0.191, 0.0141, -0.0173], ["H", "8f", 0.2112, 0.3658, 0.4653], ["H", "8f", 0.227, 0.0904, 0.6657], ["S", "8f", 0.1658, 0.3596, 0.845]], "relaxed_in": "r²SCAN+rVV10", "starting_structure": "a measured one from the Crystallography Open Database"}, "ground_state": {"method": "r²SCAN+rVV10", "program": "dft", "energy_above_hull_meV_per_atom": 100, "magnetic_order": "none"}, "notes_on_the_results": {"notes": ["By Löwdin's projections, S's p orbital along the axis of Vzz holds 1.90 electrons, and the two across it 1.15 each on average. These counts move charge from anions to cations, so they compare only between sites with like neighbours, and to about 0.03 electron. In our tests such counts followed large changes of a gradient, but not always those of about 10%."]}, "run_times": {"this_property": ["r²SCAN+rVV10 single point with electric field gradients (52 atoms, 72 k-points): 13 s on 16 vCPUs (Intel Xeon).", "r²SCAN+rVV10 single point (52 atoms, 72 k-points): 30 s on 16 vCPUs (Intel Xeon).", "Together these used 11 vCPU-minutes."]}}